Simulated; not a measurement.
{"formula": "Sr3Al2ZrO9", "space_group": "P-3m1", "property": "plasma frequency and Fermi velocity", "method": {"name": "r²SCAN", "program": "The DFT code and BoltzTraP2 26.3.1", "known_error": "In our tests on 28 metals, its plasma frequencies missed the measured ones by 13% in the median and were mostly too high, most of all in the magnets Fe and FeSn, at 1.7 and 2.6 times the measured."}, "notes": ["BoltzTraP2 interpolated the bands from 131 irreducible k-points. The sums over the Fermi surface are at 300 K, without spin–orbit coupling. The plasma frequency is Drude's, unscreened. All electrons are taken to have one mean free path λ, which isn't calculated. Correlations that make electrons heavier are left out.", "These are the figures of the magnetic order that is given, and can change much with that order.", "The remaining notes are on the crystal's structure and ground state.", "r²SCAN can give a metal moments that are too large, or that the real one lacks, and can choose the wrong order."], "caution": "The crystal's structure or ground state is in some doubt; see the notes after the results.", "values": {"plasma_frequency_eV": 1.9, "rms_fermi_velocity_1e5_m_per_s": 2.44, "resistivity_times_mean_free_path_1e-16_ohm_m2": 35.8, "lowest_plasma_frequency_eV": 1.6, "highest_plasma_frequency_eV": 2.03, "resistivity_times_mean_free_path_along_best_axis_1e-16_ohm_m2": 31.6, "resistivity_times_mean_free_path_along_worst_axis_1e-16_ohm_m2": 48.9, "spin_polarisation_of_current_percent": -99}, "structure": {"cell": {"a": 5.533, "c": 6.79}, "sites": [["Sr", "1a", 0, 0, 0], ["Sr", "2d", "1/3", "2/3", 0.3237], ["Al", "2d", "1/3", "2/3", 0.8386], ["Zr", "1b", 0, 0, 0.5], ["O", "3e", 0.5, 0, 0], ["O", "6i", 0.1739, 0.8261, 0.6796]], "relaxed_in": "r²SCAN", "starting_structure": "a calculated one from the Alexandria database"}, "ground_state": {"method": "r²SCAN", "program": "dft", "energy_above_hull_meV_per_atom": 87, "magnetic_order": "ferromagnetic"}, "notes_on_the_results": {"notes": ["The plasma frequency is 2.03 eV in the ab plane and 1.60 along c, with a root mean square of 1.90.", "The resistivity times λ is 31.6 × 10⁻¹⁶ Ω m² in the ab plane and 48.9 along c, with a harmonic mean of 35.8.", "The mean plasma frequency is 0.15 eV for the majority spin and 1.89 eV for the minority spin, which add in squares. In these sums the two spins have 0.01 and 0.26 states per eV and atom, with root-mean-square velocities of 0.88 and 2.50 × 10⁵ m/s. With one relaxation time, the current's spin polarisation is 99%, in favour of the minority spin.", "The remaining notes are on the crystal's structure and ground state.", "The ground state's Fermi level lies about 0.6 eV below a gap of about 4.7 eV, with 2 holes between them for every 15 atoms. The crystal's carriers and moments are those of holes in its anions' p bands. A functional without exact exchange spreads such holes too far, and so can a hybrid on the same symmetric structure. A real crystal would probably trap them, on single anions or in bonds between two, and not be a magnetic metal."]}, "run_times": {"this_property": ["r²SCAN single point with band energies, 3 runs (15 atoms, 486 k-points, spin-polarised): from 16 s (bands at 60 k-points) to 26 s (bands at 320 k-points) on 16 vCPUs (AMD EPYC), summing to 62 s.", "BoltzTraP2, band interpolation and Boltzmann transport, 2 runs (15 atoms, 14 bands): 4 s (60 irreducible k-points) and 4 s (131 irreducible k-points) on 4 vCPUs (AMD EPYC).", "Together these used 17 vCPU-minutes."]}}